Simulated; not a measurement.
{"formula": "Y2Zr2O7", "space_group": "Fd-3m", "property": "Seebeck coefficient against doping and temperature", "of": {"carriers": "electrons"}, "method": {"name": "Boltzmann equation at a constant relaxation time, on r²SCAN's bands with spin–orbit coupling", "program": "The DFT code and BoltzTraP2 26.3.1", "known_error": "In our only tests with gaps over 1 eV in r²SCAN, on three oxides and TiCoSb, whose gaps reach 2.2 eV, it fell short of all 14 measured coefficients, typically by a third."}, "notes": ["BoltzTraP2 interpolated the bands from 62 k-points that symmetry leaves distinct, and misses further points near the edges by about 3 meV.", "Each mass is that of one parabolic band with as many electrons and the same conductivity or Seebeck coefficient.", "While one sign of carrier conducts, the coefficient depends on how the relaxation time changes with energy, and not on its length. The second set of values has scattering in proportion to the density of states, which in doped crystals missed measurements by more, nearly always falling short, and sometimes had the wrong sign.", "The highest power factor is sought among the dopings of 10¹⁷ to 10²¹ per cm³ that give the coefficient the carriers' own sign, and leave the Fermi level within 0.5 eV of the gap.", "Doping only moves the Fermi level in the static crystal's bands, which is crude at 10²¹ per cm³. Phonon drag and polarons are left out, and whether the crystal can be so doped or so heated isn't calculated.", "The remaining notes are on the crystal's structure and ground state.", "The gap in r²SCAN is typically 20 to 30% too narrow, by our tests."], "caution": "The crystal's structure or ground state is in some doubt; see the notes after the results.", "structure": {"origin_choice": 2, "cell": {"a": 10.493}, "sites": [["Y", "16c", 0, 0, 0], ["Zr", "16d", 0.5, 0.5, 0.5], ["O", "8a", 0.125, 0.125, 0.125], ["O", "48f", 0.4099, 0.125, 0.125]], "relaxed_in": "r²SCAN", "starting_structure": "a calculated one from the Materials Project"}, "values": {"net_doping_per_cm3": [1e+18, 1e+19, 1e+20, 1e+21], "seebeck_coefficient_microvolt_per_K": {"300 K": [-460, -266, -102, -26], "600 K": [-554, -357, -173, -51], "900 K": [-610, -412, -222, -72]}, "seebeck_coefficient_with_scattering_by_density_of_states_microvolt_per_K": {"300 K": [-406, -215, -64, -1], "600 K": [-495, -299, -119, -5], "900 K": [-547, -350, -161, -15]}, "conductivity_over_relaxation_time_1e18_per_ohm_m_s": {"300 K": [0.034, 0.34, 3.2, 21], "600 K": [0.031, 0.31, 2.9, 20], "900 K": [0.028, 0.28, 2.6, 19]}, "fermi_level_above_the_conduction_band_bottom_eV": {"300 K": [-0.07, -0.01, 0.09, 0.36], "600 K": [-0.21, -0.08, 0.06, 0.35], "900 K": [-0.36, -0.18, 0.02, 0.33]}, "conductivity_mass_in_electron_masses": {"300 K": [0.82, 0.83, 0.89, 1.3], "600 K": [0.9, 0.91, 0.96, 1.4], "900 K": [1.0, 1.0, 1.1, 1.5]}, "seebeck_mass_in_electron_masses": {"300 K": [0.77, 0.77, 0.79, 0.87], "600 K": [0.8, 0.8, 0.81, 0.86], "900 K": [0.82, 0.82, 0.83, 0.83]}, "highest_power_factor_over_relaxation_time_1e10_W_per_m_K2_s": {"300 K": 3.5, "600 K": 9.0, "900 K": 15}, "doping_at_that_power_factor_per_cm3": {"300 K": 6e+19, "600 K": 2e+20, "900 K": 3e+20}, "seebeck_coefficient_at_that_power_factor_microvolt_per_K": {"300 K": -137, "600 K": -142, "900 K": -152}, "gap_of_these_bands_eV": 3.4}, "ground_state": {"method": "r²SCAN", "program": "dft", "energy_above_hull_meV_per_atom": 55, "magnetic_order": "none"}, "notes_on_the_results": {"notes": ["The bands have a gap of 3.40 eV, against a gap of 3.40 eV without spin–orbit coupling.", "Within 0.3 eV of their bottom, the conduction bands have minima at Γ (one valley).", "The remaining notes are on the crystal's structure and ground state.", "Learned potentials relaxed some other structures of this formula and put them higher, and DFT didn't calculate them, so one may still be lower."]}, "run_times": {"this_property": ["r²SCAN+SOC single point with band energies, 3 runs (22 atoms, 3×3×3 k-mesh): from 9 s (bands at 10 k-points) to 28 s (bands at 56 k-points) on 16 vCPUs (AMD EPYC), summing to 50 s.", "BoltzTraP2, band interpolation and Boltzmann transport (22 atoms, 21 bands, 62 irreducible k-points): 5 s on 4 vCPUs (AMD EPYC).", "BoltzTraP2, band interpolation and search for valleys (22 atoms, 21 bands, 62 irreducible k-points): 2 s on 4 vCPUs (AMD EPYC).", "Together these used 14 vCPU-minutes."]}}